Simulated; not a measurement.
{"formula": "La3CoBi", "space_group": "Pm-3m", "property": "electric field gradients and quadrupole couplings", "method": {"name": "r²SCAN+rVV10", "program": "dft", "known_error": "These runs use the DFT code's usual PAW data, as the ground state did."}, "notes": ["The gradients are for atoms at rest. Vzz is the tensor's principal value of largest size. A coupling is the size of eQVzz/h, for the isotope's tabulated quadrupole moment Q (Stone, IAEA, INDC(NDS)-0833, 2021).", "Spin–orbit coupling is left out, which can move the gradients at and beside Bi. In our tests it moved some heavy elements' by next to nothing, and Bi's in Bi₂Se₃ by over half.", "The gradients are those of the magnetic state, whose order, uneven filling of the orbitals or slight distortion can give a site a gradient or an asymmetry that the structure's symmetry forbids. Where it makes a site's atoms differ, the largest is given. An NQR line leaves out the hyperfine field of that order, which would split it.", "The remaining notes are on the crystal's structure and ground state.", "r²SCAN puts the magnetic metals Cr, Fe and Co too low in energy beside many of their compounds, so one that has been made can seem unstable, most of all where that element is among its competing phases."], "caution": "The crystal's structure or ground state is in some doubt; see the notes after the results.", "values": {"sites": {"La": {"Vzz_1e21_V_per_m2": 7.56, "asymmetry": 0.0, "Vzz_axis": "along ⟨100⟩ (towards a neighbouring Co)", "isotope": "139La", "quadrupole_coupling_size_MHz": 37.7, "highest_NQR_line_MHz": 8.07}, "Co": {"Vzz_1e21_V_per_m2": 0.0}, "Bi": {"Vzz_1e21_V_per_m2": 0.0}}}, "structure": {"cell": {"a": 5.28}, "sites": [["La", "3c", 0, 0.5, 0.5], ["Co", "1b", 0.5, 0.5, 0.5], ["Bi", "1a", 0, 0, 0]], "relaxed_in": "r²SCAN+rVV10", "starting_structure": "a calculated one from the Alexandria database"}, "ground_state": {"method": "r²SCAN+rVV10", "program": "dft", "energy_above_hull_meV_per_atom": 65, "magnetic_order": "antiferromagnetic"}, "notes_on_the_results": {"notes": ["Among the atoms of La, Vzz lies along 3 different directions.", "The remaining notes are on the crystal's structure and ground state.", "Another structure of this formula, one built by analogy with a form of La₃CoSb, in space group Pnma, lies 64 meV per atom below the crystal.", "DFT often gives a metal weak moments that the real one lacks, so this one's may not be real."]}, "run_times": {"this_property": ["r²SCAN+rVV10 single point with electric field gradients, 2 runs (10 atoms, 11×11×11 k-mesh, spin-polarised): 2.1 to 3.0 min each on 4 vCPUs (Intel Xeon).", "r²SCAN+rVV10 search for the lowest filling of the orbitals with electric field gradients (10 atoms, 11×11×11 k-mesh, spin-polarised): 13 min on 4 vCPUs (Intel Xeon).", "r²SCAN+rVV10 single point with electric field gradients on a coarser k-mesh as a check, 2 runs (10 atoms, 9×9×9 k-mesh, spin-polarised): 89 to 92 s each on 4 vCPUs (Intel Xeon).", "r²SCAN+rVV10 search for the lowest filling of the orbitals with electric field gradients on a coarser k-mesh as a check (10 atoms, 9×9×9 k-mesh, spin-polarised): 3.5 min on 4 vCPUs (Intel Xeon).", "Together these used 99 vCPU-minutes."]}}